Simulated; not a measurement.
{"material": "GaN with Gd on 8.33% of the cation sites, as a (0001) film at -3% biaxial strain", "series": ["GaN with 4 X on cation sites, in a cell of 48 formula units, as a film at -3% strain: the element X changes", "GaN with 4 Gd on cation sites, in a cell of 48 formula units, as a film: the strain changes", "GaN with n Gd on cation sites, in a cell of 48 formula units, as a film at -3% strain: the number n changes"], "method": "Plane-wave PAW DFT in our DFT code, with static nuclei, in a neutral periodic cell of 48 formula units, Ga44Gd4N48. Structures were searched with the learned potential PET-MAD, which also proposed the steps, and relaxed on r²SCAN+rVV10's forces at the k-point (¼, ¼, ¼). Values in r²SCAN, PBEsol and LDA are each relaxed again in that functional, on its own lattice, and HSE06's are single points on the r²SCAN+rVV10 structures. Energies, gaps and charges are taken on four k-points that include Γ, after a search for lower electronic states, which also tries spin in the main method, and in the others if the gap is narrow. A gap is between the last filled and the first empty level there, a defect's included. The smooth cutoff is centred at 570 eV, or 510 eV in HSE06. The film is a bulk cell with no surfaces, whose plane is held at this strain from the same composition's stress-free wurtzite phase (positive is tensile). Its height is free. The cations are in one fixed quasi-random arrangement. The 4f shell of Gd is held in the core. Coordinations are Hoppe's effective ones, with their weighted bond lengths. The layered structure is the wurtzite's own cell, relaxed with each column's mean buckling held at zero, so it needn't be a minimum. Two cells' levels are lined up by the mean electrostatic potential at their N atoms. There is no vibrational, surface or interface energy.", "known_errors": ["The checks against measurements give mean differences, for r²SCAN+rVV10 unless another method is named. Our marks were set beforehand. A value's is in brackets, and changes between compositions or stresses have to be within 50% of their size, with 80% going the right way.", "The lattice constant a, against AlScN and GaScN films: 0.8% off on 13 values (mark 1%); the changes are 31% off; 9 of 9 go the right way. This met our marks.", "The ratio c/a, against AlScN, AlBN, GaScN and ZnMgO films: 0.9% off on 20 values (mark 1.5%); the changes are 33% off; 12 of 12 go the right way. This met our marks.", "The HSE06 gap, against AlScN, AlBN, AlYN and ZnMgO films: 12% off on 13 values (mark 10%); the changes are 39% off; 7 of 8 go the right way. This missed our marks.", "The dopant's share past which rock salt is lower than wurtzite, against where it first appears in films: 33% off on 4 values (mark 25%). This missed our marks. It's 49% against 35 to 40% in AlScN, 37% against 58% in ZnMgO, and 19% against 30% in AlCrN.", "Other dopants weren't checked, nor the effects of vacancies or strain.", "VASP's r²SCAN+rVV10 differs by 1% on 7 energies (of 339 meV per formula unit on average).", "In undoped crystals, on 33 energies (of 350 meV per formula unit on average), the differences from the RPA are 3% for r²SCAN+rVV10, 5% for r²SCAN, 9% for PBEsol, 6% for LDA and 4% for HSE06.", "A doped cell's stress-free phases are searched twice, the second time harder. So a lower form may remain.", "Another quasi-random arrangement of the dopants changed 36 energies between phases by 5% on average, and 27 meV per formula unit at most."], "energy_over_the_wurtzite_phase_meV_per_formula_unit": {"layered hexagonal (held flat)": {"r²SCAN+rVV10": 597.7, "r²SCAN": 567.1, "PBEsol": 563.1, "LDA": 600.5, "HSE06": 564.2, "methods_agree_on_the_sign": "yes"}}, "lowest_of_these": {"r²SCAN+rVV10": "wurtzite", "r²SCAN": "wurtzite", "PBEsol": "wurtzite", "LDA": "wurtzite", "HSE06": "wurtzite"}, "changes": {"from": "GaN with Gd on 8.33% of the cation sites, as a (0001) film at 0% biaxial strain", "the layered hexagonal (held flat) phase's energy over the wurtzite phase's, in meV per formula unit": {"r²SCAN+rVV10": 84.4, "r²SCAN": 63.5, "PBEsol": 77.4, "LDA": 89.3, "HSE06": 53.0, "methods_agree_on_the_sign": "yes"}, "the wurtzite phase's gap, in eV": {"r²SCAN+rVV10": 0.13, "r²SCAN": 0.13, "PBEsol": 0.12, "LDA": 0.13, "HSE06": 0.12, "methods_agree_on_the_sign": "yes"}, "the wurtzite phase's last filled and first empty levels, in eV": {"HSE06": [0.05, 0.17]}}, "phases": {"wurtzite": {"search": "PET-MAD relaxed 17 starts, of which 17 kept this phase, and r²SCAN+rVV10 refined 1.", "r²SCAN+rVV10": {"a_A": 3.138, "c_A": 5.323, "c_over_a": 1.696, "mean_u": 0.3699, "least_and_most_buckling_of_a_column_A": [0.55, 0.76], "volume_per_cation_site_A3": 22.7, "by_element": {"Ga": {"coordination": 4.0, "bond_A": 1.927, "bader_charge_e": 1.66}, "Gd": {"coordination": 4.0, "bond_A": 2.199, "bader_charge_e": 1.88}, "N": {"coordination": 3.8, "bond_A": 1.934, "bader_charge_e": -1.68}}, "mean_stress_in_the_plane_GPa": -12.6}, "r²SCAN": {"a_A": 3.145, "c_A": 5.333}, "PBEsol": {"a_A": 3.142, "c_A": 5.332}, "LDA": {"a_A": 3.113, "c_A": 5.286}, "gap_eV": {"r²SCAN+rVV10": 2.42, "r²SCAN": 2.42, "PBEsol": 1.95, "LDA": 2.17, "HSE06": 3.3}}, "layered hexagonal (held flat)": {"r²SCAN+rVV10": {"a_A": 3.138, "c_A": 6.041, "c_over_a": 1.925, "mean_u": 0.5, "least_and_most_buckling_of_a_column_A": [0.0, 0.0], "volume_per_cation_site_A3": 25.76, "by_element": {"Ga": {"coordination": 3.2, "bond_A": 1.861, "bader_charge_e": 1.63}, "Gd": {"coordination": 3.9, "bond_A": 2.247, "bader_charge_e": 1.96}, "N": {"coordination": 3.0, "bond_A": 1.865, "bader_charge_e": -1.66}}, "mean_stress_in_the_plane_GPa": -11.4}, "r²SCAN": {"a_A": 3.145, "c_A": 6.129}, "PBEsol": {"a_A": 3.142, "c_A": 6.076}, "LDA": {"a_A": 3.113, "c_A": 5.986}, "gap_eV": {"r²SCAN+rVV10": 1.61, "r²SCAN": 1.62, "PBEsol": 1.22, "LDA": 1.36, "HSE06": 2.4}, "last_filled_and_first_empty_levels'_shifts_from_the_wurtzite_phase_eV": {"HSE06": [0.24, -0.66]}}}, "r²SCAN+rVV10_structure_of_the_wurtzite_phase": {"cell_A": [[9.414, 0.0, 0.0], [0.0, 10.87, 0.0], [0.0, 0.0, 10.647]], "fractional_positions": {"Ga": "0.9981 0.0026 0.9999; 0.1642 0.2508 0.9986; 0.0016 0.1680 0.2496; 0.1596 0.4161 0.2459; 0.9952 0.9993 0.4987; 0.1598 0.2515 0.4984; 0.9993 0.1668 0.7483; 0.1629 0.4170 0.7554; 0.9971 0.5010 0.9996; 0.1634 0.7498 0.0010; 0.0016 0.6675 0.2488; 0.1616 0.9165 0.2444; 0.9938 0.4987 0.5003; 0.1594 0.7537 0.4979; 0.0016 0.6644 0.7496; 0.1601 0.9141 0.7574; 0.3317 0.0005 0.9995; 0.5003 0.2464 0.0076; 0.3287 0.1714 0.2452; 0.5056 0.4099 0.2444; 0.5069 0.2458 0.4905; 0.3292 0.1611 0.7539; 0.3290 0.5032 0.0105; 0.4970 0.7518 0.9938; 0.3289 0.6765 0.2467; 0.4998 0.9212 0.2413; 0.5043 0.7540 0.5079; 0.3278 0.6709 0.7545; 0.5017 0.9164 0.7571; 0.6686 0.0016 0.9984; 0.8329 0.2497 0.9984; 0.6705 0.1640 0.2490; 0.8366 0.4115 0.2503; 0.6752 0.9962 0.4969; 0.8336 0.2486 0.4983; 0.6679 0.1581 0.7450; 0.8394 0.4148 0.7505; 0.6700 0.4997 0.0034; 0.8367 0.7531 0.9945; 0.8389 0.9210 0.2477; 0.6768 0.4965 0.5049; 0.8372 0.7505 0.5079; 0.6709 0.6692 0.7490; 0.8362 0.9175 0.7501", "Gd": "0.3374 0.0009 0.5015; 0.5034 0.4054 0.7612; 0.3325 0.5019 0.4892; 0.6652 0.6729 0.2573", "N": "0.0008 0.0056 0.1821; 0.1637 0.2522 0.1801; 0.9979 0.1636 0.4344; 0.1411 0.4086 0.4246; 0.0007 0.0013 0.6838; 0.1670 0.2504 0.6852; 0.9991 0.1675 0.9321; 0.1650 0.4179 0.9398; 0.9966 0.5021 0.1825; 0.1627 0.7504 0.1824; 0.9973 0.6635 0.4347; 0.1469 0.9124 0.4246; 0.0013 0.4986 0.6846; 0.1634 0.7521 0.6836; 0.0003 0.6656 0.9322; 0.1629 0.9163 0.9404; 0.3293 0.0037 0.1864; 0.5017 0.2428 0.1875; 0.3299 0.1893 0.4238; 0.5267 0.4080 0.4271; 0.3289 0.9935 0.7105; 0.4970 0.2210 0.6700; 0.3328 0.1693 0.9376; 0.4964 0.4170 0.9676; 0.3327 0.5026 0.1986; 0.4809 0.7615 0.1706; 0.3344 0.6953 0.4276; 0.5250 0.9076 0.4214; 0.3200 0.5074 0.6967; 0.4980 0.7507 0.6920; 0.3295 0.6672 0.9373; 0.5015 0.9198 0.9382; 0.6704 0.0001 0.1811; 0.8354 0.2473 0.1830; 0.6727 0.1605 0.4319; 0.8349 0.4132 0.4338; 0.6684 0.9928 0.6824; 0.8316 0.2486 0.6835; 0.6652 0.1684 0.9311; 0.8331 0.4154 0.9335; 0.6726 0.4857 0.1814; 0.8522 0.7614 0.1744; 0.6688 0.6649 0.4652; 0.8362 0.9121 0.4328; 0.6847 0.5057 0.6846; 0.8388 0.7525 0.6902; 0.6670 0.6669 0.9362; 0.8337 0.9198 0.9323"}}, "run_times": ["one phase's search with PET-MAD, and its r²SCAN+rVV10 relaxations in our DFT code (96 atoms): 164 s on 4 vCPUs (AMD EPYC).", "one phase's search with PET-MAD, and its r²SCAN+rVV10 relaxations in our DFT code (96 atoms): 156 s on 8 vCPUs (AMD EPYC).", "one phase's r²SCAN+rVV10 relaxations in our DFT code as a clamped film, with starts and steps from PET-MAD (96 atoms): 114 s on 8 vCPUs (AMD EPYC).", "one route's r²SCAN+rVV10 relaxations and elastic bands in our DFT code, with starts and steps from PET-MAD (96 atoms): 4,132 s on 8 vCPUs (Intel Xeon).", "r²SCAN+rVV10 single points in our DFT code, with a search for lower electronic states and Bader charges (96 atoms): 1,492 s on 8 vCPUs (Intel Xeon).", "the phases, bands and saddle relaxed again in r²SCAN, in our DFT code, with steps from PET-MAD (96 atoms): 870 s on 8 vCPUs (Intel Xeon).", "r²SCAN single points in our DFT code, with a search for lower electronic states (96 atoms): 744 s on 8 vCPUs (Intel Xeon).", "the phases, bands and saddle relaxed again in PBEsol, in our DFT code, with steps from PET-MAD (96 atoms): 562 s on 8 vCPUs (Intel Xeon).", "PBEsol single points in our DFT code, with a search for lower electronic states (96 atoms): 116 s on 8 vCPUs (AMD EPYC).", "the phases, bands and saddle relaxed again in LDA, in our DFT code, with steps from PET-MAD (96 atoms): 285 s on 8 vCPUs (AMD EPYC).", "LDA single points in our DFT code, with a search for lower electronic states (96 atoms): 247 s on 8 vCPUs (AMD EPYC).", "HSE06 single points in our DFT code, with a search for lower electronic states (96 atoms): 1,112 s on 16 vCPUs (Intel Xeon)."]}